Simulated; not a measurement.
{"material": "amorphous Si₆₅Al₂₃Ca₁₂ oxynitride with 36% N", "family": "silicate glasses and oxynitrides", "design": {"base": "Si", "second": "Ca", "second_percent": 12, "third": "Al", "third_percent": 23, "fourth": null, "fourth_percent": 0, "nitrogen": 36}, "nominal_atomic_percent": {"Al": 9.22, "Ca": 4.81, "N": 21.58, "O": 38.36, "Si": 26.04}, "method": "One cell of this glass, which learned potentials quenched from the melt and DFT then relaxed. One cell's values scatter about the glass's. Springs kept the hot anions from pairing. So fast a quench leaves more disorder than a real glass has, and the composition may really crystallise or unmix. VASP then calculated the cells in r²SCAN+rVV10 at one k-point, without spin. A cell counts as relaxed if no force is over 0.15 eV/Å. A learned potential proposes how the ions follow a strain or a field, and directions in which it slides are pinned. That can leave one cell's modulus a fifth too high. The moduli are Voigt's averages, an upper bound. Neighbours are counted within 1.32 times the cation's usual distance to its three nearest anions, and their means are over the cations. The mean bond length averages each kind of bond's median. The formation energy is from the elements' crystals and molecules, whose runs had their own cutoff and k-meshes, with no correction. The electrons' responses are plain r²SCAN's. The spectrum is of independent electrons on a finer mesh, with the empty bands raised by HSE06's shift. Tauc's line is fitted where α is 30,000 to 200,000 per cm, and no gap is given where it ends well below the cells' lowest transitions. The index is at 633 nm, from ε∞ in a finite field, with that spectrum's dispersion.", "check_against_measurements": {"summary": "Against measurements on dense films and bulk glasses of oxides and oxynitrides, this method's mean error, and its root-mean-square error in a change, were: density 1% low and 5% (45 cases); Young's modulus 18% low and 21% (29 cases); index 1% high and 3% (34 cases); dielectric constant κ 3% low and 37% (76 cases); Tauc gap 13% low and 23% (31 cases, and 1 with no value). Over amorphous materials of all sorts, they were 1% high and 2% for 50 bond lengths, and 1% high and 13% for 53 coordination numbers. No formation energy or thermal conductivity was compared.", "properties": {"density": {"bar": "met", "least_change_taken_as_resolved": "12%"}, "Young's modulus": {"bar": "missed, with an error in a change of 21% (23% among films), against a bar of 11% and 64% for predicting no change", "least_change_taken_as_resolved": "26%"}, "refractive index": {"bar": "missed, with an error in a change of 4.1% among films, against a bar of 3.5% and 19% for predicting no change", "least_change_taken_as_resolved": "7%"}, "dielectric constant κ": {"bar": "missed, with an error in a change of 37% (45% among films), against a bar of 15% and 90% for predicting no change", "least_change_taken_as_resolved": "57%"}, "Tauc gap": {"bar": "missed, with an error in a change of 23%, against a bar of 9% and 39% for predicting no change", "least_change_taken_as_resolved": "26%"}, "mean bond length": {"bar": "missed, with an error in a change of 2.7% among films, against a bar of 2% and 22% for predicting no change", "least_change_taken_as_resolved": "4%"}, "mean coordination number": {"bar": "missed, with an error in a change of 13% (15% among films), against a bar of 10% and 69% for predicting no change", "least_change_taken_as_resolved": "17%"}}}, "atoms_in_the_cell": {"Al": 9, "Ca": 5, "N": 21, "O": 37, "Si": 25}, "density_g_per_cm3": 2.812, "youngs_modulus_gpa": 118.486, "mean_coordination": 4.359, "mean_bond_length_angstrom": 1.856, "formation_energy_ev_per_atom": -2.34, "static_dielectric_constant": 7.742, "refractive_index": 1.743, "tauc_gap_ev": 5.357, "bulk_modulus_gpa": 84.921, "shear_modulus_gpa": 46.742, "electronic_dielectric_constant": 2.977, "hse06_gap_between_levels_at_gamma_ev": 4.466, "failures": [], "structure_from_the_learned_potential": {"cubic_cell_side_angstrom": 10.682, "positions_angstrom": {"Al": [[3.87, 7.342, 4.651], [8.43, 5.174, 10.244], [5.546, 1.166, 0.697], [3.803, 8.594, 7.693], [2.563, 0.847, 7.626], [6.612, 7.681, 5.968], [9.916, 9.986, 6.212], [0.988, 8.317, 8.557], [7.448, 7.644, 0.202]], "Ca": [[5.61, 2.419, 8.186], [1.979, 9.005, 2.488], [10.47, 4.382, 1.702], [9.734, 2.285, 8.369], [6.626, 4.348, 4.535]], "N": [[7.639, 9.273, 10.015], [4.95, 8.512, 5.659], [4.811, 10.451, 10.385], [2.911, 2.464, 3.96], [4.461, 5.557, 8.523], [7.517, 1.453, 0.921], [8.932, 0.005, 7.706], [5.852, 2.339, 3.826], [1.125, 4.365, 7.94], [6.333, 0.533, 5.969], [0.138, 2.75, 3.766], [9.641, 0.29, 2.54], [9.513, 8.872, 4.717], [9.762, 0.588, 10.225], [5.258, 8.251, 8.779], [7.158, 6.293, 9.64], [0.038, 6.425, 5.797], [3.959, 0.251, 4.423], [1.945, 10.596, 0.532], [0.164, 2.013, 1.17], [1.361, 1.627, 8.989]], "O": [[1.765, 0.891, 6.096], [2.001, 6.12, 9.902], [8.873, 6.662, 0.76], [9.96, 0.915, 5.532], [9.956, 3.643, 6.177], [7.819, 6.69, 5.088], [4.239, 5.896, 0.535], [4.248, 5.818, 5.484], [6.361, 0.167, 8.416], [10.218, 4.81, 10.081], [2.595, 9.204, 9.018], [7.96, 4.172, 1.001], [2.915, 3.794, 9.929], [0.601, 8.985, 6.793], [8.148, 2.462, 4.775], [6.19, 6.365, 7.075], [4.121, 7.204, 2.943], [0.415, 7.867, 1.658], [6.019, 7.751, 1.188], [8.501, 8.6, 2.266], [9.607, 6.417, 3.286], [3.875, 10.348, 7.112], [3.437, 8.398, 0.783], [5.696, 2.734, 10.481], [2.424, 7.474, 7.216], [4.347, 1.278, 1.902], [1.383, 0.346, 3.514], [2.167, 7.929, 4.695], [10.374, 9.023, 9.396], [7.474, 8.862, 6.816], [1.73, 4.653, 2.612], [1.691, 4.359, 5.321], [5.663, 3.903, 6.535], [7.436, 10.587, 3.772], [3.364, 2.456, 7.708], [0.089, 6.804, 8.418], [7.965, 3.363, 9.346]], "Si": [[0.825, 0.943, 10.549], [4.513, 7.289, 1.377], [5.861, 6.657, 8.729], [2.419, 0.969, 4.647], [4.38, 1.708, 3.427], [6.025, 9.625, 9.506], [9.091, 9.95, 9.339], [7.294, 2.953, 0.134], [0.286, 1.329, 2.757], [9.157, 1.05, 1.055], [1.731, 3.677, 3.832], [3.219, 9.769, 10.548], [0.519, 4.777, 6.326], [8.79, 9.753, 3.391], [0.658, 5.54, 9.152], [2.181, 3.114, 8.644], [9.769, 2.418, 5.06], [4.906, 5.264, 6.858], [1.285, 7.658, 6.02], [9.39, 7.109, 4.78], [3.448, 5.346, 9.925], [7.329, 10.418, 7.164], [9.642, 7.434, 1.967], [4.844, 10.25, 5.689], [6.943, 1.298, 4.506]]}}, "structure_relaxed_by_dft": {"cubic_cell_side_angstrom": 10.625, "positions_angstrom": {"Al": [[3.853, 7.289, 4.618], [8.398, 5.144, 10.204], [5.475, 1.196, 0.698], [3.799, 8.548, 7.628], [2.543, 0.761, 7.643], [6.597, 7.625, 5.938], [9.884, 9.952, 6.17], [0.983, 8.288, 8.519], [7.441, 7.613, 0.224]], "Ca": [[5.598, 2.411, 8.144], [2.034, 8.968, 2.495], [10.439, 4.391, 1.722], [9.67, 2.319, 8.348], [6.535, 4.335, 4.416]], "N": [[7.597, 9.234, 9.969], [4.94, 8.45, 5.624], [4.772, 10.426, 10.316], [2.887, 2.444, 3.992], [4.456, 5.474, 8.482], [7.431, 1.462, 0.928], [8.9, 0.031, 7.66], [5.802, 2.316, 3.751], [1.137, 4.336, 7.909], [6.317, 0.533, 5.909], [0.148, 2.765, 3.753], [9.58, 0.308, 2.531], [9.47, 8.822, 4.678], [9.679, 0.62, 10.17], [5.215, 8.194, 8.749], [7.133, 6.266, 9.612], [0.024, 6.39, 5.779], [3.927, 0.22, 4.382], [1.903, 10.53, 0.554], [0.155, 2.028, 1.165], [1.336, 1.596, 8.949]], "O": [[1.731, 0.809, 6.106], [2.011, 6.08, 9.872], [8.881, 6.62, 0.737], [9.854, 0.912, 5.453], [9.886, 3.626, 6.16], [7.771, 6.635, 5.031], [4.252, 5.837, 0.543], [4.265, 5.761, 5.423], [6.32, 0.166, 8.356], [10.173, 4.741, 10.03], [2.565, 9.258, 8.916], [7.903, 4.169, 1.035], [2.887, 3.737, 9.909], [0.595, 8.931, 6.768], [8.085, 2.484, 4.688], [6.175, 6.315, 7.048], [4.069, 7.197, 2.908], [0.476, 7.815, 1.667], [6.003, 7.719, 1.203], [8.481, 8.547, 2.221], [9.577, 6.362, 3.257], [3.897, 10.287, 7.06], [3.419, 8.345, 0.719], [5.619, 2.774, 10.441], [2.417, 7.428, 7.2], [4.231, 1.297, 1.861], [1.358, 0.338, 3.515], [2.161, 7.891, 4.679], [10.333, 9.003, 9.374], [7.45, 8.807, 6.797], [1.762, 4.651, 2.61], [1.691, 4.354, 5.318], [5.673, 3.845, 6.466], [7.368, 10.515, 3.704], [3.353, 2.388, 7.682], [0.083, 6.77, 8.398], [7.896, 3.365, 9.313]], "Si": [[0.798, 0.948, 10.506], [4.49, 7.256, 1.35], [5.838, 6.609, 8.696], [2.392, 0.942, 4.661], [4.321, 1.688, 3.395], [5.985, 9.578, 9.458], [9.037, 9.914, 9.29], [7.218, 2.966, 0.159], [0.287, 1.337, 2.741], [9.073, 1.067, 1.056], [1.741, 3.673, 3.833], [3.189, 9.75, 10.482], [0.508, 4.756, 6.315], [8.743, 9.702, 3.361], [0.667, 5.504, 9.121], [2.172, 3.064, 8.607], [9.694, 2.428, 5.014], [4.908, 5.2, 6.811], [1.276, 7.605, 5.998], [9.344, 7.063, 4.75], [3.448, 5.278, 9.884], [7.307, 10.373, 7.113], [9.638, 7.392, 1.948], [4.838, 10.185, 5.639], [6.897, 1.294, 4.439]]}}, "run_times": ["melt and quench on the learned potential PET-MAD-S 1.6 (with VASP's single points, to correct its pressure), 6 runs (97 to 98 atoms): 6,824 to 7,928 s each on 4 vCPUs (AMD EPYC).", "r²SCAN+rVV10 relaxation in VASP, 6 runs (97 to 98 atoms): 292 to 750 s each on 16 vCPUs (AMD EPYC).", "r²SCAN response to a field in VASP, 4 runs (97 to 98 atoms): 672 to 1,378 s each on 16 vCPUs (AMD EPYC, Intel Xeon).", "r²SCAN+rVV10 force constants in VASP, 4 runs (97 to 98 atoms): 431 to 595 s each on 16 vCPUs (AMD EPYC, Intel Xeon).", "r²SCAN+rVV10 elastic constants in VASP, 6 runs (97 to 98 atoms): 663 to 1,103 s each on 16 vCPUs (AMD EPYC).", "HSE06 levels in VASP, 4 runs (97 to 98 atoms): 140 to 202 s each on 16 vCPUs (AMD EPYC).", "r²SCAN optical spectrum in VASP, 4 runs (97 to 98 atoms): 498 to 550 s each on 16 vCPUs (AMD EPYC)."]}